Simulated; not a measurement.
{"formula": "Na3SbS4", "space_group": "P-42_1c", "property": "the optical frequencies, with the atoms that move in each", "method": {"name": "lattice dynamics at Γ, starting from the crystal as relaxed in r²SCAN+D3", "program": "our DFT code", "run_in": "r²SCAN+D3", "as_run": ["Our DFT code calculated the vibrations at Γ by perturbation theory in r²SCAN+D3, for the relaxed crystal."], "in_general": "The harmonic frequencies at the zone centre of the primitive cell are calculated in the ground state's own method and magnetic order, for a metal or an insulator. They leave out the longitudinal shift, anharmonicity and the rest of the zone, so they can't show that a crystal is stable. Against 15 or more crystals' measurements, r²SCAN's and HSE06's highest frequency was typically 2 or 3% off, more if soft. Our DFT code gives the force constants, or VASP the forces on displaced atoms, from which our own scripts take them. The scripts impose the crystal's symmetry and the acoustic sum rule, and find the modes."}, "notes": ["Our DFT code calculated the vibrations at Γ by perturbation theory in r²SCAN+D3, for the relaxed crystal."], "values": {"lowest_optical_vibration_at_Γ_in_cm⁻¹": 32, "highest_vibration_at_Γ_without_the_longitudinal_shift_in_cm⁻¹": 396}, "structure": {"cell": {"a": 7.046, "c": 7.233}, "sites": [["Na", "2a", 0, 0, 0], ["Na", "4d", 0, 0.5, 0.0689], ["Sb", "2b", 0, 0, 0.5], ["S", "8e", 0.1729, 0.2117, 0.3164]], "relaxed_in": "r²SCAN+D3", "starting_structure": "a measured one from the Crystallography Open Database"}, "notes_on_the_results": {"notes": ["Optical vibrations at Γ in cm⁻¹, each with the element that has the largest share of its kinetic energy: 32 (×2, 59% Na), 69 (×2, 82% Na), 73 (80% Na), 82 (×2, 51% Sb), 82 (59% Sb), 85 (83% Na), 109 (×2, 59% S), 120 (×2, 73% S), 123 (52% S), 127 (82% S), 136 (×2, 76% Na), 139 (79% Na), 150 (78% Na), 152 (×2, 82% Na), 157 (61% S), 158 (71% Na), 160 (98% S), 163 (×2, 43% Na), 169 (74% S), 181 (91% S), 187 (87% S), 189 (×2, 87% Na), 196 (69% S), 201 (94% S), 205 (×2, 52% S), 216 (×2, 70% S), 366 (100% S), 370 (100% S), 383 (79% S), 385 (×2, 78% S), 395 (73% S), 396 (×2, 72% S). In a polar crystal these are the transverse frequencies.", "Each element's frequency in cm⁻¹, if one of its atoms moved in every primitive cell, all in step, with the other atoms held, as a root mean square over sites and directions: Na 140, Sb 211 and S 239. The root mean square of all the frequencies at Γ, with the three acoustic ones as zero, is 204 cm⁻¹."]}, "run_times": {"this_calculation": ["Our DFT code, r²SCAN+D3 DFPT Γ-point phonons with their ground state (16 atoms, 48 k-points): 43 s on 16 vCPUs (AMD EPYC)."]}}